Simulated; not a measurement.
{"formula": "Na2Tl(CO3)(PO4)", "space_group": "P2_1/m", "property": "refractive index and optical absorption", "method": {"name": "r²SCAN by independent particles, moved to HSE06's gap, without excitons, local fields, phonons or spin–orbit coupling", "program": "dft", "known_error": "In our tests on 54 crystals with direct gaps over 1.2 eV, it missed the refractive index measured below the gap by 3% on average, while Abbe numbers were about a quarter too high, and absorption near the edge was often only half the measured."}, "notes": ["If p, d or f levels of Tl form a band edge, spin–orbit coupling mixes them, which can brighten a weak or forbidden transition, though not one that parity forbids, and can shrink the spread between polarisations.", "The onsets share the error of HSE06's gap. In our tests on 150 semiconductors to which it gave 1 to 4 eV, HSE06 missed the measured gap by 0.3 eV on average, and was up to about 1 eV too narrow in ionic ones.", "The remaining notes are on the crystal's structure and ground state.", "The gap in r²SCAN is typically 20 to 30% too narrow, by our tests."], "values": {"refractive_index_at_long_wavelengths": 1.66, "electronic_permittivity": 2.76, "refractive_index_at_589_nm": 1.69, "refractive_index_at_589_nm_by_polarisation": {"along b": 1.67, "at 4° from a": 1.67, "nearly perpendicular to the ab plane": 1.73}, "birefringence_at_long_wavelengths": 0.064, "birefringence_at_589_nm": 0.062, "abbe_number": 29, "onset_of_direct_absorption_at_1_per_μm_eV": 4.31, "onset_above_band_gap_eV": 1.34, "onset_of_direct_absorption_at_10_per_μm_eV": 4.91, "direct_absorption_at_589_nm_per_μm": 0, "efficiency_of_an_ideal_solar_cell_0.5_μm_thick_by_direct_absorption_percent": 0.7}, "structure": {"cell": {"a": 5.214, "b": 6.853, "c": 9.176, "beta": 90.68}, "sites": [["Na", "4f", 0.2341, 0.0019, 0.2874], ["Tl", "2e", 0.2261, 0.25, 0.8733], ["C", "2e", 0.2681, 0.25, 0.5777], ["P", "2e", 0.7218, 0.25, 0.0837], ["O", "2e", 0.042, 0.25, 0.6337], ["O", "2e", 0.3095, 0.25, 0.4437], ["O", "2e", 0.4214, 0.25, 0.0885], ["O", "2e", 0.4626, 0.25, 0.6722], ["O", "2e", 0.7976, 0.25, 0.9209], ["O", "4f", 0.1701, 0.5705, 0.8372]], "relaxed_in": "r²SCAN", "starting_structure": "a calculated one from the Materials Project"}, "ground_state": {"method": "r²SCAN", "program": "dft", "energy_above_hull_meV_per_atom": 17, "magnetic_order": "none"}, "notes_on_the_results": {"notes": ["Every transition is moved up by 1.15 eV, which makes the least direct gap 2.97 eV, as in HSE06. That is also its band gap.", "The transition across r²SCAN's least direct gap, at Γ, is forbidden or nearly so: its Kane energy 2|p|²/m is under 0.01 eV. The first transition at that point whose mean Kane energy is 1 eV or more lies 2.36 eV higher.", "Direct absorption that is under 1 per μm, but can still matter in a thick piece, begins at the least direct gap of 2.97 eV.", "Some polarisation reaches 1 per μm at 3.69 eV, and each has done so by 4.37 eV. But they don't all reach it at once until 4.79 eV.", "Up to 10 eV, the mean ε₂, smoothed by 0.1 eV, has peaks of 2.0 at 6.1 eV, 1.0 at 7.8 eV and 2.7 at 9.2 eV.", "Sunlight (AM1.5G) offers 2.0 mA/cm² above the band gap of 2.97 eV, of which a film 500 nm thick on a mirror, with no reflection at its front, absorbs 0.3. With only the radiative loss of a perfect absorber with that gap, a film's efficiency would be 0.7%."]}, "run_times": {"this_property": ["HSE06 single point with band energies (24 atoms, 36 k-points, bands at 6 k-points): 16 s on 16 vCPUs (AMD EPYC).", "r²SCAN single point with independent-particle optics (24 atoms, 48 k-points, 24-point k-mesh for the optics, 153 bands, k·p interpolation between the k-points): 92 s on 4 vCPUs (Intel Xeon).", "r²SCAN single point with independent-particle optics (24 atoms, 48 k-points, 1 k-point for the optics, 35 empty bands): 45 s on 4 vCPUs (Intel Xeon).", "Together these used 13 vCPU-minutes."]}}